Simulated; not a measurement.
{"formula": "RbPaS3", "space_group": "Pm-3m", "property": "point defect", "of": {"defect": "Cl on S's site"}, "method": {"name": "r²SCAN+rVV10 supercell at one k-point, searched from several starting structures in PBEsol, corrected for its size, and set against HSE06's band edges", "program": "VASP 6.6.1, with our DFT code for the band edges and the permittivity, and pydefect 0.10.1 for the correction"}, "notes": ["Charges from +1 to −1 were calculated, in a supercell of 50 atoms whose images lie 11.7 Å apart. There, at one mean-value k-point, away from Γ, VASP relaxed nine defect structures with PBEsol, and then, with r²SCAN+rVV10, the best at each charge that the defect held. A relaxation stops, often at its first step in the second functional, once it is predicted to gain under 4 meV more in the first or 8 meV in the second, and that gain is counted. One that runs out of steps may have up to 50 meV left. The size correction (after Kumagai and Oba) uses a static permittivity of 26.", "Only the nearest neighbours are listed, so longer bonds may be left out.", "The remaining notes are on the crystal's structure and ground state.", "Few compounds of Pa have been made, so a missing competing phase is likelier than usual.", "The gap in r²SCAN+rVV10 is typically 20 to 30% too narrow, by our tests.", "With spin–orbit coupling a gap in r²SCAN+rVV10 is usually too narrow, so it needn't be nearer the real one than the gap without."], "structure": {"cell": {"a": 5.238}, "sites": [["Rb", "1a", 0, 0, 0], ["Pa", "1b", 0.5, 0.5, 0.5], ["S", "3c", 0, 0.5, 0.5]], "relaxed_in": "r²SCAN+rVV10", "starting_structure": "a calculated one from the Open Quantum Materials Database"}, "values": {"host_band_gap_eV": 2.12, "stable_charges": [1, 0], "transition_levels": [{"charges": "+1/0", "above_valence_band_eV": 1.59, "below_conduction_band_eV": 0.53}], "formation_energy_with_fermi_level_at_valence_band_top_eV": {"+1": -0.56, "0": 1.04}, "formation_energy_with_fermi_level_in_mid_gap_eV": 0.5, "growth_for_these_energies": {"favours_the_defect": "most", "chemical_potentials_from_elements_at_0_K_eV": {"Cl": -2.1, "S": -0.68}, "in_equilibrium_with": ["solid RbPa₂S₅ from OQMD", "solid RbCl from the Materials Project"]}, "unpaired_electrons": {"+1": 0, "0": 1}, "capture_of_a_carrier": {"charge_before": 0, "captures": "hole", "zero_phonon_line_eV": 1.59, "relaxation_energy_eV": 0.24, "mean_phonon_energy_meV": 51, "huang_rhys_factor": 4.7, "classical_barrier_to_nonradiative_capture_eV": 1.9, "emission_peak_if_radiative_eV": 1.35, "emission_width_at_300_K_eV": 0.3}}, "ground_state": {"method": "r²SCAN+rVV10", "program": "our DFT code", "energy_above_hull_meV_per_atom": 0, "magnetic_order": "none"}, "notes_on_the_results": {"notes": ["Aligned by the mean electrostatic potential, HSE06's valence-band top lies 0.27 eV below r²SCAN+rVV10's, and its conduction-band bottom 0.33 eV above r²SCAN+rVV10's, whose gap is 1.52 eV with the supercell's settings. These values leave out spin–orbit coupling, which narrows the ground state's gap by 0.28 eV. Unless it is said below, a deep level stays put while those edges move, so its depth changes by that edge's shift.", "At a charge of +1, it has 2 Pa at 2.73 Å, where S had 2 Pa at 2.62 Å. At a charge of 0, with one unpaired electron and 72% of the atoms' spin on two Pa, it has 2 Pa at 2.73 Å, where S had 2 Pa at 2.62 Å.", "At a charge of 0 the defect can capture a hole from the valence-band top, which frees 1.59 eV. The atoms then move, by 1.1 amu^½ Å in mass-weighted distance, and give 0.24 eV to phonons, so the emission peaks at 1.35 eV. Of that relaxation, 0.15 eV is the correction for the cell's size, mostly for the ions' polarisation beyond it. The motion and its forces are only those within the cell. By the forces that set off that motion, the phonons' mean energy is 51 meV, and so the Huang–Rhys factor is 4.7. That makes the band 0.26 eV wide at half its height in the cold, and 0.30 eV at 300 K. The two states' parabolas cross 1.9 eV up, which is the classical barrier to capture without light. Any error in HSE06's gap passes into these energies. Stiff modes rule the phonons' mean energy, so the Huang–Rhys factor is a lower bound. In our tests in GaN, this method's emission peaks were 0.15 to 0.9 eV too low.", "Much of the conduction-band bottom lies on Pa, whose 5f levels r²SCAN+rVV10 misplaces, so the defect's levels are less sure than usual. At a charge of −1 the extra electrons spread widely from each of the search's usual starting structures that settled in PBEsol, whose conduction band lies too low. A DX centre isn't ruled out.", "Cl₂ is taken as no richer than at 1000 K and 1 bar, and all else is at 0 K. With the Fermi level less than 0.56 eV above the valence-band top its energy is below zero, so it would form until it had pushed the Fermi level back."], "on_the_method": {"known_error": "Twenty donors' levels were 0.15 eV from measured ones on average, but the seven deeper than 0.1 eV were 0.4 off and the worst 1.4; formation energies were 0.5 eV off for Schottky and Frenkel pairs, nearly all in halides, and a like calculation of neutral oxygen vacancies was 0.8 eV off."}}, "run_times": {"this_property": ["Our DFT code, r²SCAN single point, 2 runs (5 atoms): 4 s (54 k-points) and 6 s (256 k-points) on 4 vCPUs (AMD EPYC).", "Our DFT code, r²SCAN single point with band energies, 3 runs (5 atoms): from 4 s (54 k-points, bands at 9 k-points) to 6 s (128 k-points, bands at 4 k-points) on 4 vCPUs, summing to 16 s.", "Our DFT code, HSE06 single point (5 atoms, 54 k-points): 8 s on 16 vCPUs (Intel Xeon).", "Our DFT code, r²SCAN DFPT Γ-point phonons, permittivity and Born charges with their ground state (5 atoms, 5×5×5 k-mesh, 6×6×6 k-mesh for the field's response in a reduced basis, 10×10×10 k-mesh for the sum of the electric susceptibility): 2.3 min on 4 vCPUs (Intel Xeon).", "pydefect, finite-size charge corrections, 16 runs: 1 to 4 s each on 4 vCPUs (AMD EPYC), summing to 36 s.", "Its runs, timed or not, include those on the perfect crystal, and any on an element, but not those behind its hull of competing phases."]}}